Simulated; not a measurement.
{"fragment": "Al", "formula": "Al", "face": "Mo(111)", "about": "Part of a network of reactions for the thermal atomic layer deposition of Mo on itself. The slab was cut from the crystal at rev-vdW-DF2's lattice (a = 3.149 Å), and is 9.7 Å thick, with its lowest 50% of atoms held. In rev-vdW-DF2 its surface energy is 8% above that of the lowest face that was tried, (110). In rev-vdW-DF2's tests of this slab with Cl, CO and an adatom, a finer k-mesh than the energies' moved an energy of adsorption by up to 0.03 eV (1.5%), a wider cell (where the site was the same) by 0.010 eV (0.6%), and more held layers by 0.06 eV (3.7%), where the percentages are of those energies' mean size.", "method": "Plane-wave PAW DFT. rev-vdW-DF2 made the structures and vibrations, from starts that learned potentials proposed, and r²SCAN+rVV10, optB88-vdW and RPBE are single points on those structures. optB88-vdW is close kin to rev-vdW-DF2, so their agreement shows little, and RPBE has no dispersion, so it binds large fragments too weakly. A star marks what is adsorbed. Each fragment is alone in its cell on a clean face, where a film that grows is crowded and rough. Energies are electronic, with no zero-point energy unless they say so. The slab is Mo84, with its lowest 42 atoms held, in a cell of 1.20 nm² by 25 Å, with a dipole correction. Its k-mesh is 2×2 shifted for structures and 3×3 shifted for energies, which are extrapolated from a Gaussian smearing of 0.2 eV. Each energy had a search for lower electronic states. rev-vdW-DF2's also tested for a magnet, and the other methods have spin only where it found one. Free molecules and solids were relaxed in rev-vdW-DF2 too, in cells and meshes of their own, and each method has one cutoff for them and the slab. Atoms count as bonded within 1.22 times the sum of their covalent radii plus 0.1 Å, and hollows of different stacking aren't told apart. Wavenumbers are with the slab held still, so by the reduced mass the stretch of a bond to one of its atoms is too low, by up to about half where that atom is much the lighter.", "search": "The learned potential PET-MAD relaxed 32 starts, which were made by docking it at random sites. Another learned potential relaxed 48 more starts. DFT relaxed 1 of the proposed structures.", "known_errors": ["Against 9 binding energies of H, O and small molecules on Ru, Rh and Ir, derived from measurements, the mean absolute error was 0.33 eV (29% of the mean size) in rev-vdW-DF2, 0.49 (43%) in r²SCAN+rVV10, 0.33 (29%) in optB88-vdW and 0.29 (25%) in RPBE. In rev-vdW-DF2, all of them were too strong. RPBE's error is mostly that of NH₃ and two alkanes, which it binds too weakly or not at all. In rev-vdW-DF2, 7 differences between them of over 0.2 eV (0.61 on average) were 25% off, and 100% had the right sign. So rev-vdW-DF2 missed our pass mark (0.2 eV and 25%, with differences under 50% off and 85% right in sign). Trends between faces are barely tested. No measured case had a halogen, a precursor or a large ligand, or was on Mo or a compound.", "A random 75 early fragments were searched again, about three times as hard and from another seed. In rev-vdW-DF2 that found a state over 0.1 eV lower (3% of a mean formation energy) in 6 of them, by at most 0.8 eV. The larger ones among them had had about 50 to 65 starts on PET-MAD, where later ones have 112."], "formation_energy_eV": {"reaction": "Al(solid) → Al*", "rev-vdW-DF2": -1.38, "r²SCAN+rVV10": -1.51, "optB88-vdW": -1.38, "RPBE": -1.26, "range": "0.25 eV, 18% of their mean size (0.13 eV without RPBE)", "signs": "agree"}, "in_rev-vdW-DF2": {"bonded": "Al to 7 Mo", "bonds_to_the_slab_Å": {"Al1–Mo(s)": [2.61, 2.77, 2.77, 2.78, 3.03, 3.03, 3.04]}, "bader_charge_e": 0.37, "work_function_eV": {"clean": 4.27, "with_it": 4.33}, "d_band_centre_of_the_bonded_atoms_when_clean_eV": -0.17, "largest_move_of_a_slab_atom_Å": 0.2, "wavenumbers_cm-1": "191 192 267", "structure_Å": "Al1 0.00 0.00 0.98; Mo(s) 0.01 0.00 -1.64; Mo(s) 0.83 -2.40 -0.67; Mo(s) 1.67 1.92 -0.68; Mo(s) -2.49 0.48 -0.68; Mo(s) 2.56 -0.49 0.04; Mo(s) -1.71 -1.97 0.04; Mo(s) -0.85 2.47 0.03"}, "run_times": ["a search for a fragment's poses with the learned potential PET-MAD (85 atoms): 61 s on 16 vCPUs (AMD EPYC).", "relaxations with a learned potential, and not DFT (85 atoms): 7 s on one shared H100.", "rev-vdW-DF2 relaxation of a slab, 2 runs (84 to 85 atoms): 59 to 71 s each on 16 vCPUs (AMD EPYC, Intel Xeon).", "rev-vdW-DF2 single point on a slab, with a search for lower electronic states, 3 runs (84 to 85 atoms): 55 to 929 s each on 16 vCPUs (AMD EPYC, Intel Xeon).", "r²SCAN+rVV10 single point on a slab, with a search for lower electronic states, 2 runs (84 to 85 atoms): 183 to 232 s each on 16 vCPUs (AMD EPYC).", "optB88-vdW single point on a slab, with a search for lower electronic states, 2 runs (84 to 85 atoms): 81 to 95 s each on 16 vCPUs (Intel Xeon).", "RPBE single point on a slab, with a search for lower electronic states, 2 runs (84 to 85 atoms): 158 to 168 s each on 16 vCPUs (Intel Xeon).", "rev-vdW-DF2 force constants of an adsorbate by finite differences in the DFT code (85 atoms): 357 s on 16 vCPUs (Intel Xeon)."]}